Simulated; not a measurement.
{"material": "amorphous Hf₉₅La₅ oxide", "family": "amorphous high-κ oxides", "design": {"base": "Hf", "second": "La", "second_percent": 5, "third": null, "third_percent": 0, "fourth": null, "fourth_percent": 0, "nitrogen": 0}, "nominal_atomic_percent": {"Hf": 31.93, "La": 1.68, "O": 66.39}, "method": "The learned potential PET-MAD-S 1.6 cooled 6 melts of about 101 atoms (starting temperature 4300 to 4500 K) at 95 to 99 K/ps, with its pressure corrected to DFT's, to 45% of their starting temperature, and then to 300 K in a few ps. r²SCAN+rVV10 then relaxed each glass's atoms and volume at 0 K. Springs kept the hot anions from pairing. So fast a quench leaves more disorder than a real glass has, and the composition may really crystallise or unmix. VASP then calculated the cells in r²SCAN+rVV10 at one k-point, without spin. A cell counts as relaxed if no force is over 0.15 eV/Å. A learned potential proposes how the ions follow a strain or a field, and directions in which it slides are pinned. That can leave one cell's modulus a fifth too high. The moduli are Voigt's averages, an upper bound. Neighbours are counted within 1.32 times the cation's usual distance to its three nearest anions, and their means are over the cations. The mean bond length averages each kind of bond's median. The formation energy is from the elements' crystals and molecules, whose runs had their own cutoff and k-meshes, with no correction. The electrons' responses are plain r²SCAN's. The spectrum is of independent electrons on a finer mesh, with the empty bands raised by HSE06's shift. Tauc's line is fitted where α is 30,000 to 200,000 per cm, and no gap is given where it ends well below the cells' lowest transitions. The index is at 633 nm, from ε∞ in a finite field, with that spectrum's dispersion.", "check_against_measurements": {"summary": "Against measurements on dense films and bulk glasses of oxides and oxynitrides, this method's mean error, and its root-mean-square error in a change, were: density 1% low and 5% (45 cases); Young's modulus 18% low and 21% (29 cases); index 1% high and 3% (34 cases); dielectric constant κ 3% low and 37% (76 cases); Tauc gap 13% low and 23% (31 cases, and 1 with no value). Over amorphous materials of all sorts, they were 1% high and 2% for 50 bond lengths, and 1% high and 13% for 53 coordination numbers. No formation energy or thermal conductivity was compared.", "properties": {"density": {"bar": "met", "least_change_taken_as_resolved": "12%"}, "Young's modulus": {"bar": "missed, with an error in a change of 21% (23% among films), against a bar of 11% and 64% for predicting no change", "least_change_taken_as_resolved": "26%"}, "refractive index": {"bar": "missed, with an error in a change of 4.1% among films, against a bar of 3.5% and 19% for predicting no change", "least_change_taken_as_resolved": "7%"}, "dielectric constant κ": {"bar": "missed, with an error in a change of 37% (45% among films), against a bar of 15% and 90% for predicting no change", "least_change_taken_as_resolved": "57%"}, "Tauc gap": {"bar": "missed, with an error in a change of 23%, against a bar of 9% and 39% for predicting no change", "least_change_taken_as_resolved": "26%"}, "mean bond length": {"bar": "missed, with an error in a change of 2.7% among films, against a bar of 2% and 22% for predicting no change", "least_change_taken_as_resolved": "4%"}, "mean coordination number": {"bar": "missed, with an error in a change of 13% (15% among films), against a bar of 10% and 69% for predicting no change", "least_change_taken_as_resolved": "17%"}}}, "density_g_per_cm3": {"mean": 9.205, "standard_error": 0.068, "cells": 6}, "youngs_modulus_gpa": {"mean": 140.301, "standard_error": 3.182, "cells": 5}, "refractive_index": {"mean": 2.081, "standard_error": 0.009, "cells": 4}, "static_dielectric_constant": {"mean": 18.562, "standard_error": 0.312, "cells": 4}, "tauc_gap_ev": {"mean": 5.408, "standard_error": 0.079, "cells": 4}, "mean_coordination": {"mean": 6.419, "standard_error": 0.079, "cells": 6}, "mean_bond_length_angstrom": {"mean": 2.123, "standard_error": 0.006, "cells": 6}, "formation_energy_ev_per_atom": {"mean": -3.725, "standard_error": 0.006, "cells": 6}, "reuss_lower_bound_on_youngs_modulus_gpa": 113.14, "neighbours": {"Hf": {"O": {"number": 6.378, "median_distance_angstrom": 2.103}}, "La": {"O": {"number": 7.2, "median_distance_angstrom": 2.466}}, "O": {"Hf": {"number": 3.07, "median_distance_angstrom": 2.103}, "La": {"number": 0.18, "median_distance_angstrom": 2.466}}}, "spectrum": {"note": "Near and below the gap it includes the defect states that so fast a quench leaves.", "photon_energy_ev": [4.4, 4.9, 5.4, 5.9, 6.4, 6.9, 7.4, 7.9, 8.4], "epsilon_2": [0.0, 0.0, 0.042, 0.327, 1.073, 2.465, 4.072, 5.025, 5.514]}, "notes_on_the_results": {"remarks": ["Cell 1 gave no elastic constants. They came out unstable, which this method's noise can cause.", "HSE06's highest filled and lowest empty levels at Γ, which may be a defect's, lie 5.14, 5.38, 5.11, 5.38 eV apart in the cells. It puts the six levels on each side of the gap 1.11 eV further apart, on average, than r²SCAN does.", "Tauc's line is fitted to the cells' mean r²SCAN spectrum of independent electrons, raised by that much, where α is 30,000 to 200,000 cm⁻¹. α first reaches 10,000 cm⁻¹ at 5.60 eV and 100,000 cm⁻¹ at 6.30 eV.", "The cells' own indices are 2.078, 2.067, 2.108, 2.069, and those cells' mean density is 9.173 g/cm³."]}, "run_times": ["melt and quench on the learned potential PET-MAD-S 1.6 (with VASP's single points, to correct its pressure), 5 runs (101 atoms): 5,408 to 8,003 s each on 4 vCPUs (AMD EPYC, Intel Xeon).", "r²SCAN+rVV10 relaxation in VASP, 6 runs (99 to 101 atoms): 269 to 3,070 s each on 16 vCPUs (AMD EPYC, Intel Xeon).", "r²SCAN response to a field in VASP, 4 runs (101 atoms): 1,286 to 3,532 s each on 16 vCPUs (AMD EPYC, Intel Xeon).", "r²SCAN+rVV10 force constants in VASP, 4 runs (101 atoms): 771 to 1,307 s each on 16 vCPUs (AMD EPYC, Intel Xeon).", "r²SCAN+rVV10 elastic constants in VASP, with no result: 1,615 s on 16 vCPUs (AMD EPYC).", "HSE06 levels in VASP, 4 runs (101 atoms): 266 to 381 s each on 16 vCPUs (AMD EPYC, Intel Xeon).", "r²SCAN optical spectrum in VASP, 4 runs (101 atoms): 659 to 1,231 s each on 16 vCPUs (AMD EPYC, Intel Xeon).", "r²SCAN+rVV10 elastic constants in VASP, 5 runs (99 to 101 atoms): 896 to 2,340 s each on 16 vCPUs (AMD EPYC, Intel Xeon).", "melt and quench on the learned potential PET-MAD-S 1.6 (99 atoms): 3,084 s on 4 vCPUs (Intel Xeon)."]}